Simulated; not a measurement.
{"formula": "DyAgGe", "space_group": "P-62m", "property": "orbital make-up of the electronic states", "method": {"name": "r²SCAN, with Löwdin's projections of the states", "program": "our DFT code", "known_error": "In our tests on 61 crystals, our DFT code and VASP agreed within 0.05 eV on a centre and 1 point on a share nine times in ten, but another choice of orbitals often changes a share by 10 to 60% of itself, and typically moves a centre by 0.1 eV, or by 0.3 for an early metal's d and 0.7 for a metal's p."}, "notes": ["Our DFT code projects the states on free atoms' orbitals, made orthogonal by Löwdin's method, and our own script averages over energy, so counts and shares are approximate.", "A shell's centre is the mean energy of the middle 80% of its filled states, over all its element's atoms, and its marks are the means around their 10% and 90% points. Its count includes its share of the bonds, so a formally empty shell has one too.", "Energies are from the Fermi level, and states are counted down to −12 eV, or −17 for Dy 5d, Ge 4s and Ge 4p. A shell may have gaps between its marks, so its centre is a mean and needn't be a level. Weight in a distant band can pull a mark far out, and the centre too.", "Densities of states are of both spins, and are converged to about 5%, except beside narrow peaks and in dips. Those at the Fermi level are averaged over about 0.1 eV, so beside a steep edge they take in its tail.", "The rest of the states lies in shells that aren't named, such as most elements' outer s, or in no orbital, as between the atoms. Most metals' empty p shells aren't projected on, so their neighbours' counts and shares take in part of that weight.", "The d shell of Dy is wide enough to take in part of the neighbours' states, so its weight in the filled states and at the Fermi level can be too high.", "The remaining notes are on the crystal's structure and ground state.", "Dy is calculated as trivalent, with its 4f electrons held in the core, so their moment and levels are left out. Its PAW file is pslibrary's, regenerated with an added f projector that was set by agreement with VASP."], "caution": "The crystal's structure or ground state is in some doubt; see the notes after the results.", "structure": {"cell": {"a": 7.124, "c": 4.192}, "sites": [["Dy", "3f", 0.415, 0, 0], ["Ag", "3g", 0.7486, 0, 0.5], ["Ge", "1a", 0, 0, 0], ["Ge", "2d", "1/3", "2/3", 0.5]], "relaxed_in": "r²SCAN", "starting_structure": "a measured one from the Crystallography Open Database"}, "values": {"filled_shells": {"Dy 5d": {"electrons_per_atom": 2.2, "centre_eV": -2.67, "lower_mark_eV": -7.6, "upper_mark_eV": -0.7}, "Ag 4d": {"electrons_per_atom": 9.7, "centre_eV": -5.34, "lower_mark_eV": -6.0, "upper_mark_eV": -4.2}, "Ge 4s": {"electrons_per_atom": 1.4, "centre_eV": -8.88, "lower_mark_eV": -9.8, "upper_mark_eV": -4.4}, "Ge 4p": {"electrons_per_atom": 3.3, "centre_eV": -2.61, "lower_mark_eV": -5.7, "upper_mark_eV": -0.9}}, "states_at_the_fermi_level_per_eV_per_atom": 0.099, "mean_states_per_eV_per_atom_in_ranges_from_the_fermi_level": {"−1.5 to 0 eV": 0.42, "−0.3 to 0 eV": 0.11, "0 to 0.3 eV": 0.1, "0 to 1.5 eV": 0.45}, "shares_at_the_fermi_level_percent": {"Dy 5d": 64, "Ge 4p": 24, "Ag 4d": 5, "Ge 4s": 1, "the rest": 7}, "states_at_the_fermi_level_per_eV_per_atom_of_its_element": {"Dy 5d": 0.19, "Ag 4d": 0.015, "Ge 4s": 0.002, "Ge 4p": 0.071}}, "ground_state": {"method": "r²SCAN", "program": "our DFT code", "energy_above_hull_meV_per_atom": 0, "magnetic_order_without_4f_moments": "none"}, "notes_on_the_results": {"notes": ["Within 1.5 eV of the Fermi level the density of states, per eV and atom and averaged over about 0.1 eV, is highest (0.88) at the lower end of that range. Within 1.5 eV of the Fermi level it is lowest (0.088) at +0.05 eV.", "The remaining notes are on the crystal's structure and ground state.", "Learned potentials relaxed some other structures of this formula and put them higher, and DFT didn't calculate them, so one may still be lower."]}, "run_times": {"this_property": ["Our DFT code, r²SCAN single point with density of states (9 atoms, 324 k-points, 1,936-point k-mesh for the density of states): 23 s on 16 vCPUs (AMD EPYC)."]}}